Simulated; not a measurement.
{"formula": "NdMoO4Br", "space_group": "P-1", "property": "doping limits", "method": {"name": "r²SCAN supercells of the charged native defects, at one k-point, corrected for their size, and set against HSE06's band edges", "program": "VASP 6.6.1, with our DFT code for the band edges and the permittivity, and pydefect 0.10.1 for the correction", "known_error": "Where two crystals' limits differed by 0.75 eV or more, the one with the lower value had reached the higher measured carrier density in 26 of 26 p-type pairs, mostly against three oxides, and 36 of 47 n-type ones, and in wide gaps the limits can be too hopeful by 0.7 eV or more."}, "notes": ["The limits are from vacancies of Nd, Mo, O and Br; the vacancy of a whole MoO₄ ion; interstitial Nd, Mo, O and Br; the antisites O on Nd, O on Mo, Br on O, Br on Nd, Br on Mo, Nd on O, Nd on Br, Mo on O, Mo on Br, Mo on Nd, O on Br and Nd on Mo. Of the sites of O, only three were calculated. Net charges are in brackets, with any spin. With its electrons paired, each is taken at its usual charges, or, if it has none, at growing charges of both signs, up to one that is too great for it, and beyond 4 only as far as its ions' full charges lead. Unpaired electrons are tried where one of those states has a level for them. A listed state needn't be the defect's stable one anywhere in the gap, and at a high charge may include carriers that the host traps beside it. No molecular ion was calculated as an interstitial. The supercell has 56 atoms, and its images lie 10.0 Å apart. There, at one mean-value k-point, away from Γ, VASP relaxed 241 defect structures with PBEsol, and then, with r²SCAN, each defect's best at each charge that it held. A relaxation stops, often at its first step in the second functional, once it is predicted to gain under 4 meV more in the first or 8 meV in the second, and that gain is counted. One that runs out of steps may have up to 50 meV left. The size correction (after Kumagai and Oba) uses a static permittivity of 8.5 to 10.4 by axis.", "A limit is the Fermi level at which the first of these native defects costs nothing, and says nothing of whether a dopant dissolves or is shallow. The growth may be as rich in Br as the element is at 0 K, and isn't limited by the hot gas.", "The remaining notes are on the crystal's structure and ground state.", "Nd is calculated as trivalent, with its 4f electrons held in the core, so their moment and levels are left out. Its PAW file is pslibrary's, regenerated with an added f projector that was set by agreement with VASP.", "The gap in r²SCAN is usually too narrow, but the 4f levels that are left out, above all Pr's and Tb's, can really lie inside a wide gap, and make the real one narrower still."], "caution": "Some of these results are doubtful; see the notes after them.", "structure": {"cell": {"a": 6.975, "b": 7.435, "c": 11.295, "alpha": 106.49, "beta": 106.85, "gamma": 92.25}, "sites": [["Nd", "2i", 0.1032, 0.3577, 0.2319], ["Nd", "2i", 0.1428, 0.1256, 0.731], ["Mo", "2i", 0.2343, 0.8191, 0.1341], ["Mo", "2i", 0.2745, 0.5895, 0.6314], ["O", "2i", 0.109, 0.021, 0.1794], ["O", "2i", 0.1246, 0.6628, 0.1994], ["O", "2i", 0.1635, 0.7932, 0.6972], ["O", "2i", 0.1761, 0.7326, 0.9652], ["O", "2i", 0.1815, 0.509, 0.4612], ["O", "2i", 0.19, 0.4295, 0.7025], ["O", "2i", 0.4629, 0.3683, 0.3218], ["O", "2i", 0.4957, 0.8685, 0.2066], ["Br", "2i", 0.2449, 0.0338, 0.4827], ["Br", "2i", 0.3056, 0.288, 0.0196]], "relaxed_in": "r²SCAN", "starting_structure": "a calculated one from the Materials Project"}, "values": {"host_band_gap_eV": 3.06, "p_type_limit_above_valence_band_eV": 0.21, "n_type_limit_below_conduction_band_eV": null, "growth_for_these_limits": "the best for each doping", "are_only_lower_bounds": true}, "ground_state": {"method": "r²SCAN", "program": "our DFT code", "energy_above_hull_meV_per_atom": 0, "magnetic_order_without_4f_moments": "none"}, "notes_on_the_results": {"notes": ["Aligned by the mean electrostatic potential, HSE06's valence-band top lies 0.41 eV below r²SCAN's, and its conduction-band bottom 0.33 eV above r²SCAN's, whose gap is 2.32 eV with the supercell's settings. The 4f electrons of Nd are held in the core, so any band edge, level or trapping that they would bring is left out. HSE06 can make a gap this wide too narrow, and both limits too hopeful. In our tests the limits were up to 0.7 eV too hopeful in main-group oxides and nitrides, and the gaps fell shortest in salts, while those of titanates and a tantalate were about right. The chemical potentials are bounded by the crystal's competing phases, calculated in our DFT code with r²SCAN at 0 K, and by O₂ at 1000 K and 1 bar, with free energies from CODATA and the NIST-JANAF tables. Any lower form of its own formula is ignored.", "p-type limit: 0.21 eV, counted from the valence-band top into the gap. With the Fermi level there, the Br vacancy (+) costs nothing. By HSE06's edges that is too near the edge to tell whether p-type doping is hindered. This is in the growth that favours p-type doping most, with chemical potentials, counted from the elements at 0 K, of −8.71 eV for Nd, −5.29 eV for Mo, −1.10 eV for O and 0.00 eV for Br, in equilibrium with elemental Br, O₂ gas at 1000 K and 1 bar and solid NdBr₃ from the Materials Project.", "In that growth, with the Fermi level at the valence-band top, the formation energies, in the order in which the donors would pin it, are −0.21 eV for the Br vacancy (+), 0.30 eV for the O vacancy (2+), 0.38 eV for the MoO₄ vacancy (2+), 0.63 eV for interstitial Nd (3+), 1.75 eV for Nd on Br (4+), 0.49 eV for Br on O (+), 1.63 eV for Mo on Nd (3+), 0.57 eV for interstitial Br (+), 2.40 eV for Nd on O (4+, spin 1/2), 3.20 eV for Nd on O (5+), 1.72 eV for Mo on Nd (2+, spin 1/2), 4.52 eV for interstitial Mo (5+, spin 1/2), 2.97 eV for Nd on Br (3+, spin 1/2), 2.10 eV for interstitial Nd (2+, spin 1/2), 6.43 eV for interstitial Mo (6+), 3.65 eV for Nd on O (3+), 7.17 eV for Mo on O (5+, spin 1/2), 8.65 eV for Mo on O (6+), 3.34 eV for Br on Nd (2+), 1.77 eV for the O vacancy (+, spin 1/2), 7.12 eV for Mo on O (4+), 5.51 eV for Br on Mo (3+), 6.59 eV for Mo on Br (3+), 4.65 eV for Nd on Br (2+, spin 1), 7.13 eV for Mo on O (3+, spin 1/2), 5.36 eV for Nd on O (2+, spin 1/2), 7.35 eV for Mo on Br (2+, spin 1/2), 7.69 eV for Mo on O (2+, spin 1), 8.12 eV for O on Mo (2+, spin 1), 4.15 eV for Br on Nd (+, spin 1/2), 4.83 eV for O on Nd (+), 4.93 eV for Br on Mo (+), 7.36 eV for Nd on Br (+, spin 1/2), 7.46 eV for O on Mo (+, spin 1/2), 8.64 eV for Nd on O (+, spin 1), 9.48 eV for Mo on O (+, spin 1/2) and 9.51 eV for Mo on Br (+, spin 1). Where a defect costs more at a greater charge, by these energies it never takes that charge with the Fermi level in the gap. For a lower form of interstitial Mo (6+), O on Nd (3+), O on Mo (4+), a lower form of Nd on Br (3+, spin 1/2), a lower form of Mo on O (4+), a lower form of Mo on O (6+), Mo on O (8+), a lower form of Mo on Br (+, spin 1), a lower form of Mo on Br (3+), Mo on Br (5+), Mo on Br (7+) and Mo on Br (4+) there is only a rough estimate from PBEsol, by which each would pin the Fermi level later. Around the Br vacancy (+), its 2 nearest Nd (at first 2.99 Å away) move about 0.25 Å outwards, its 6 nearest O (at first 3.25 to 3.55 Å away) move about 0.05 Å inwards, and its 2 nearest Br (at first 3.54 to 3.58 Å away) move by 0.2 to 0.5 Å inwards.", "n-type limit: not settled, since the whole cell rearranged around one form of O on Nd (5−), which might pin first. The structures that did settle put it at −0.05 eV or more, counted from the conduction-band bottom into the gap. Only with the Fermi level at that value would the Nd vacancy (3−) cost nothing. This is with chemical potentials, counted from the elements at 0 K, of −5.86 eV for Nd, −1.21 eV for Mo, −2.56 eV for O and −1.10 eV for Br, in equilibrium with solid Nd₂Mo₃O₁₂ from the Materials Project, solid MoO₂ from the Materials Project and solid NdOBr from the Materials Project.", "In that growth, with the Fermi level at the conduction-band bottom, the formation energies, in the order in which the acceptors would pin it, are 0.14 eV for the Nd vacancy (3−), 0.24 eV for interstitial O (2−), 0.75 eV for Br on Nd (4−), 0.43 eV for interstitial Br (−), 0.52 eV for O on Br (−), 1.09 eV for O on Br (2−, spin 1/2), 1.82 eV for Nd on Mo (3−), 3.07 eV for O on Nd (5−), 3.74 eV for O on Nd (4−, spin 1/2), 3.74 eV for O on Nd (3−), 3.04 eV for Br on Nd (2−), 9.44 eV for Br on Mo (6−, spin 1/2), 8.66 eV for Br on Mo (5−, spin 1), 8.22 eV for Br on Mo (4−, spin 1/2), 4.78 eV for O on Nd (2−, spin 1/2), 7.30 eV for Mo on Br (3−), 7.59 eV for Br on Mo (3−), 5.31 eV for Nd on Br (2−, spin 1), 6.57 eV for Mo on Br (2−, spin 1/2), 6.63 eV for Mo on O (2−), 10.28 eV for O on Mo (3−, spin 1/2), 8.32 eV for Br on Mo (2−, spin 1/2), 5.01 eV for Nd on Br (−, spin 5/2), 11.65 eV for O on Mo (2−), 6.07 eV for Mo on O (−, spin 1/2), 6.77 eV for O on Nd (−), 7.30 eV for Nd on O (−), 8.02 eV for Mo on Br (−) and 8.73 eV for Br on Mo (−). Where a defect costs more at a greater charge, by these energies it never takes that charge with the Fermi level in the gap. For the Mo vacancy (6−), O on Mo (4−), O on Mo (6−), a lower form of Br on Mo (5−, spin 1) and a lower form of Mo on Br (3−) there is only a rough estimate from PBEsol, by which each would pin the Fermi level later. Around the Nd vacancy (3−), one Br atom nearby moves 1.1 Å away from the site, and then has 1 Mo at 2.99 Å, 7 O at 3.01 to 3.48 Å, 2 Nd at 3.03 to 3.55 Å and 1 Br at 3.61 Å, while one other Br atom moves 0.8 Å.", "Br on Nd (4+) and Br on Mo (2+) are left out, since each doesn't hold that charge here, and takes electrons from the valence band or from distant atoms. The Br vacancy (−), O on Mo (8−), Br on Mo (7−), Nd on O (3−), Nd on O (2−), Nd on Br (4−), Nd on Br (3−), Mo on O (4−) and Mo on O (3−) are left out, since each doesn't hold that charge here, and gives electrons to the conduction band or to distant atoms. Whether a defect holds a charge was tested only in PBEsol or r²SCAN, so a state that is left out might be held with the Fermi level between r²SCAN's band edge and HSE06's. The p-type limit lies beyond r²SCAN's own band edge, so such a state could pin the Fermi level sooner. A hole or an electron in a wide orbital that is made of a band's own states is taken to move with that band's edge from r²SCAN to HSE06. The formation energies above include that change, which is 0.41 eV for Br on Nd (+, spin 1/2), 0.33 eV for O on Br (2−, spin 1/2) and 0.66 eV for Mo on Br (−).", "A self-trapped hole in the perfect crystal, which isn't counted here, costs nothing with the Fermi level 0.77 eV above the valence-band top, so by this method it pins the Fermi level there first.", "Another form of this crystal is 2 meV per atom lower, so this one may be unstable to a distortion that this supercell can't hold."]}, "run_times": {"this_property": ["Our DFT code, r²SCAN single point (28 atoms, 24 k-points): 8 s on 16 vCPUs (AMD EPYC).", "Our DFT code, HSE06 single point with band energies (28 atoms, 24 k-points, bands at 3 k-points): 5.3 min on 32 vCPUs (Intel Xeon).", "Our DFT code, r²SCAN single point with band energies (28 atoms, 48 k-points, bands at 4 k-points): 14 s on 16 vCPUs (AMD EPYC).", "Our DFT code, r²SCAN DFPT Γ-point phonons, permittivity and Born charges with their ground state (28 atoms, 36 k-points, 144-point k-mesh for the field's response in a reduced basis): 98 min on 16 vCPUs (AMD EPYC).", "pydefect, finite-size charge corrections, 319 runs: 2 to 3 s each on 4 vCPUs, summing to 12 min.", "Its runs, timed or not, include those on the perfect crystal, and any on an element, but not those behind its hull of competing phases."]}}